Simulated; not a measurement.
{"formula": "Fe2MoO4", "space_group": "C2/m", "property": "lattice thermal conductivity", "of": {"temperature_K": 600}, "method": {"name": "the phonons' Boltzmann equation with three-phonon, four-phonon and isotope scattering but none by spins, and wave-like tunnelling between branches, on forces from r²SCAN+U", "program": "The DFT code, phono3py 4.13 and FourPhonon 1.3, with our own scripts for the force constants", "known_error": "In our test of r²SCAN near 300 K on 44 crystals that are bonded in three dimensions, it lay typically 13% above single crystals' measured values and 50% above polycrystals', and one in ten was off by a factor of 2. None of those was a metal or a magnet, or held hydrogen."}, "notes": ["The crystal is taken as perfectly ordered, and any mixing of its elements on one kind of site, as in a solid solution, would usually lower the conductivity, and greatly if their masses differ widely.", "The conductivity is a mean over directions, for the perfect lattice as it is at 0 K, whether or not that survives to this temperature.", "The force constants were fitted to the forces in 100 randomly displaced supercells, with Born charges found by perturbation theory with PBEsol+U, on the crystal as relaxed in that, with a U of 3.5 eV on Fe and 4.38 eV on Mo.", "The forces are those of the ferrimagnetic state that was calculated, at 0 K. Heat that the spins carry is left out, and so is their scattering of phonons. That scattering would lower the lattice's part, above all where the spins are disordered. In our test at 300 K, MnF₂, MnO and MnTe, and NiO and Fe₂O₃ with a U, came out at 0.7 to 1.4 times their measured conductivities, but Cr₂O₃ at 3.4 times.", "The strongest bonds set the cubic forces' share, which says little of a loosely held atom.", "The carriers' medians are weighted by the heat that each mode carries, and that of the free path needn't be the product of the other two. These medians follow whichever modes still carry the heat, so more scattering can raise them.", "Branches are counted from the lowest at each wavevector.", "The phonons' mesh has 490 wavevectors, and a listed mode's share of the heat is that of all its equivalent wavevectors together. The modes nearest Γ also stand for the longer waves that the mesh misses, so their shares, and those of the lowest frequencies, depend on the mesh.", "Tunnelling between branches is in the conductivity, and is left out of the shares of the heat and of the medians.", "An element's sites are numbered in the order in which the structure lists them.", "The heat capacity and the diffusivity too are the vibrations' alone.", "Wavevectors q are in the reciprocal axes of the conventional cell.", "The remaining notes are on the crystal's structure and ground state.", "The gap in r²SCAN+U may be too narrow, but a U on Mo or W can also open a gap in a crystal that is really a metal.", "r²SCAN+U can choose the wrong magnetic order, or give one to a crystal that really has none.", "With a U, an order of the d orbitals can distort a crystal far more than it really does."], "caution": "The crystal's structure or ground state is in some doubt; see the notes after the results.", "structure": {"cell": {"a": 10.593, "b": 6.087, "c": 6.045, "beta": 124.78}, "sites": [["Fe", "4e", 0.25, 0.25, 0], ["Fe", "4i", 0.3687, 0, 0.6228], ["Mo", "2a", 0, 0, 0], ["Mo", "2c", 0, 0, 0.5], ["O", "4i", 0.2423, 0, 0.246], ["O", "4i", 0.2463, 0, 0.7636], ["O", "8j", 0.0004, 0.2471, 0.7531]], "relaxed_in": "r²SCAN+U (U = 2.5 eV on Fe and 2.7 eV on Mo)", "starting_structure": "a calculated one from the Materials Project"}, "values": {"conductivity_W_per_m_K": 8.6, "conductivity_by_axis_W_per_m_K": {"a": 8.4, "b": 8.7, "c": 8.8}, "isotopically_pure_conductivity_W_per_m_K": 8.6, "conductivity_in_100_nm_grains_W_per_m_K": 5.7, "conductivity_by_axis_within_one_100_nm_grain_W_per_m_K": {"a": 5.6, "b": 5.7, "c": 6.0}, "frequency_below_which_heat_is_carried_in_100_nm_grains_cm-1": {"50%": 90, "90%": 192}, "percent_of_heat_by_the_lowest_three_branches_in_100_nm_grains": 75, "lattice_thermal_diffusivity_mm2_per_s": 2.5, "isochoric_heat_capacity_MJ_per_m3_K": 3.38, "heat_carriers": {"median_free_path_nm": 39, "median_speed_km_per_s": 3.1, "median_lifetime_ps": 9.7, "percent_of_heat_capacity_that_carries_half_the_heat": 0.85}, "frequency_below_which_heat_is_carried_cm-1": {"50%": 74, "90%": 159}, "percent_of_heat_by_frequency_cm-1": {"0 to 25": 5, "25 to 50": 18, "50 to 75": 30, "75 to 100": 17, "100 to 125": 13, "125 to 150": 6, "150 to 175": 3, "175 to 200": 2, "200 to 225": 1, "over 225": 5}, "percent_of_heat_by_branch": {"1": 27, "2": 31, "3": 25, "4": 3, "5": 2, "6": 2, "7 to 42": 11}, "modes_that_carry_the_most_heat": [{"branch": 3, "at": "q = (0, 1/7, 0)", "equivalent_wavevectors": 2, "frequency_cm-1": 54, "speed_km_per_s": 6.8, "lifetime_ps": 33, "percent_of_heat": 3.6}, {"branch": 3, "at": "q = (1/5, 0, −1/7)", "equivalent_wavevectors": 2, "frequency_cm-1": 53, "speed_km_per_s": 6.3, "lifetime_ps": 29, "percent_of_heat": 2.9}, {"branch": 3, "at": "q = (1/5, 1/7, 0)", "equivalent_wavevectors": 4, "frequency_cm-1": 74, "speed_km_per_s": 6.6, "lifetime_ps": 15, "percent_of_heat": 2.6}, {"branch": 2, "at": "q = (1/5, 0, 0)", "equivalent_wavevectors": 2, "frequency_cm-1": 25, "speed_km_per_s": 3.2, "lifetime_ps": 110, "percent_of_heat": 2.5}, {"branch": 2, "at": "q = (0, 1/7, 0)", "equivalent_wavevectors": 2, "frequency_cm-1": 26, "speed_km_per_s": 3.3, "lifetime_ps": 85, "percent_of_heat": 2.2}, {"branch": 3, "at": "q = (0, 0, 1/7)", "equivalent_wavevectors": 2, "frequency_cm-1": 64, "speed_km_per_s": 6.5, "lifetime_ps": 22, "percent_of_heat": 2.2}, {"branch": 2, "at": "q = (1/5, 1/7, −1/7)", "equivalent_wavevectors": 4, "frequency_cm-1": 37, "speed_km_per_s": 3.2, "lifetime_ps": 46, "percent_of_heat": 2.0}, {"branch": 1, "at": "q = (1/5, 0, 0)", "equivalent_wavevectors": 2, "frequency_cm-1": 24, "speed_km_per_s": 3.1, "lifetime_ps": 87, "percent_of_heat": 1.9}], "heat_capacity_weighted_anharmonic_linewidth_percent_of_frequency": 2.6, "cubic_forces_at_classical_thermal_displacements_percent_of_harmonic": 26, "four_phonon_percent_of_heat_carrying_phonons_scattering": 7, "tunnelling_percent_of_conductivity": 7}, "ground_state": {"method": "r²SCAN+U", "program": "dft", "energy_above_hull_meV_per_atom": 0, "magnetic_order": "ferrimagnetic", "kind_of_order_is_decided_in_this_method": false}, "notes_on_the_results": {"notes": ["The conductivity would be 7% higher without four-phonon scattering, and unchanged in the relaxation-time approximation.", "Our own correction for the longest sound waves, which phono3py's mesh samples poorly, gives 14% of the conductivity.", "The grains' walls are taken to scatter every phonon. The conductivity in grains includes 0.57 W/(m K) of tunnelling, which was calculated again with the walls' scattering added to the modes' widths. The values by axis within one grain include tunnelling.", "Tunnelling isn't calculated again for the mean values without four-phonon scattering and with one isotope of each element, but is held at 0.57 W/(m K).", "By the fitted force constants, the lowest optical mode at Γ is 144 cm⁻¹, with 55% of its kinetic energy on Mo (31% on Mo1 and 24% on Mo2), 32% on Fe (19% on Fe2 and 13% on Fe1) and 14% on O; and the lowest mode of the waves that double the cell, at q = (1/2, 1/2, 0), is 85 cm⁻¹, moving the atoms mostly along c, with 51% of its kinetic energy on Mo (26% on Mo1 and 24% on Mo2), 27% on Fe (15% on Fe1 and 12% on Fe2) and 22% on O (13% on O3). A mode can be low because its atoms are heavy, so these shares needn't show which atom is held most loosely.", "A separate calculation of its harmonic spectrum, by frozen waves, found no imaginary mode at its own wavevectors.", "The remaining notes are on the crystal's structure and ground state.", "The crystal's relaxation began in space group Imma with 14 atoms in the primitive cell, and didn't keep that symmetry.", "The magnetic order is undecided, since the runs disagree on how the lowest states rank.", "A U works against bonds between atoms of Mo or W, and favours moments in their place. In this crystal, atoms of Mo or W have moments, and their polyhedra share edges or faces. Not all such neighbours really bond. But if these do, their moments, their couplings and the gap may be false, and a form with shorter bonds may be more stable. An oxide may also seem much more stable than it is: of 36 with such moments, the U lowered the energy above the hull in 28, and by over 100 meV per atom in 11."]}, "run_times": {"this_property": ["Drawing of randomly displaced supercells: 1 s on 4 vCPUs (AMD EPYC).", "r²SCAN+U single point, 104 runs (spin-polarised): from 23 s (42 atoms, 12 k-points) to 2.3 min (70 atoms, 12 k-points) on 16 vCPUs (AMD EPYC), summing to 99 min.", "PBEsol+U single point, 5 runs (14 atoms, spin-polarised): from 7 s (3×3×3 k-mesh, light settings) to 33 s (6×6×6 k-mesh) on 4 vCPUs (AMD EPYC), summing to 73 s.", "PBEsol+U search for the lowest filling of the orbitals, 2 runs (14 atoms, 16 k-points, spin-polarised, light settings): 9 to 43 s each on 4 vCPUs (AMD EPYC).", "PBEsol+U relaxation (14 atoms, 60 k-points, spin-polarised, 7 steps): 14 s on 16 vCPUs (AMD EPYC).", "PBEsol+U single point with band energies, 2 runs (14 atoms, 6×6×6 k-mesh, spin-polarised): 17 s (bands at 135 k-points) and 23 s (bands at 64 k-points) on 16 vCPUs (AMD EPYC).", "PBEsol+U DFPT permittivity and Born charges with their ground state (14 atoms, 5×5×5 k-mesh, further k-points of its own for the field's response, spin-polarised): 2.4 min on 16 vCPUs (AMD EPYC).", "phono3py and FourPhonon, phonon Boltzmann transport with three-phonon scattering and randomly sampled four-phonon processes, after a fit of force constants to given forces (14 atoms, 490 three-phonon q-points): 5.9 min on 16 vCPUs (AMD EPYC).", "Together these used 29 vCPU-hours."]}}